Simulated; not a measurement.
{"formula": "Sr3CaCu4O8", "space_group": "Pmmm", "property": "relaxed structure and formation energy", "method": {"name": "r²SCAN", "program": "dft", "known_error": "On oxides and halides in our tests, it missed measured formation enthalpies by 0.07 eV per atom and volumes by 1% on average. Its competing phases and elements may have used any of our builds. Put on one zero, their energies agreed within 0.13 meV per atom in nine of ten, but about one magnetic run in fifty ended in another state."}, "notes": ["A learned potential took the relaxation's first steps, and DFT finished it. No distortion of lower symmetry was looked for, except any that an order of spins or orbitals brings, so the crystal may be unstable against one.", "The hull is built from a list of measured and predicted phases of these elements, in the same method. Most of those were relaxed by a learned potential and then loosely by DFT, which in a few left the potential's cell as it was.", "In our tests the cohesive energies of 22 transition metals missed by 0.4 eV per atom on average, and a compound carries its elements' errors in proportion.", "A label such as Sr1 counts that element's sites, in the structure's order.", "The formation energy is relative to fcc Sr (ferromagnetic in r²SCAN, unlike the real metal; the moments lower that metal by about 8 meV per Sr atom), fcc Ca, fcc Cu and O₂ molecules.", "Our list of phases has no other structure of this formula, so none was compared.", "The relaxed crystal is itself among the listed phases, one from the Materials Project.", "r²SCAN can choose the wrong magnetic order, or give one to a crystal that really has none."], "caution": "Some of these results are doubtful; see the notes after them.", "values": {"formation_energy_eV_per_atom": -1.942, "energy_above_hull_meV_per_atom": 17, "cohesive_energy_eV_per_atom": 4.8, "band_gap_eV": 0.12, "density_g_per_cm3": 5.56, "volume_Å3_per_atom": 12.79, "magnetic_order": "antiferromagnetic", "kind_of_order_is_decided_in_this_method": true, "net_moment_μB_per_formula_unit": 0.0, "dimensions_of_bonding": 3, "is_polar": false, "nearest_neighbours_Å": {"Cu–O": 1.9, "Ca–O": 2.5, "Sr–O": 2.58}, "neighbours": {"Sr1 and Sr2": "8 O at 2.58 to 2.62 Å [SrO₈ cube]", "Ca": "8 O (4 at 2.50 and 4 at 2.58 Å) [distorted CaO₈ cube]", "Cu1 and Cu2": "4 O at 1.90 to 1.96 Å [CuO₄ square]", "O1, O3 and O5": "2 Cu at 1.95 to 1.96 Å (180° apart) and 4 Sr at 2.58 to 2.59 Å", "O2": "2 Cu at 1.90 Å (180° apart) and 4 Ca at 2.58 Å", "O4": "2 Cu at 1.95 Å (176° apart), 2 Ca at 2.50 Å and 2 Sr at 2.62 Å"}, "shortest_distances_of_other_pairs_Å": {"Ca–Cu": 3.2, "Sr–Cu": 3.23, "Sr–Sr": 3.37, "Ca–Ca": 3.37, "Cu–Cu": 3.37, "Sr–Ca": 3.85}, "lowest_mixture_of_other_formulas": [{"formula": "SrCuO2", "space_group": "Cmcm", "share_of_atoms": 0.75, "formation_energy_eV_per_atom": -1.941, "structure_is_from": "the Materials Project"}, {"formula": "Ca2CuO3", "space_group": "Immm", "share_of_atoms": 0.15, "formation_energy_eV_per_atom": -2.418, "structure_is_from": "the Materials Project"}, {"formula": "CaCu3O4", "space_group": "Pm-3n", "share_of_atoms": 0.1, "formation_energy_eV_per_atom": -1.402, "structure_is_from": "the Materials Project"}], "energy_above_that_mixture_meV_per_atom": 17}, "structure": {"cell": {"a": 3.372, "b": 3.901, "c": 15.558}, "sites": [["Sr", "1a", 0, 0, 0], ["Sr", "2q", 0, 0, 0.2527], ["Ca", "1c", 0, 0, 0.5], ["Cu", "2t", 0.5, 0.5, 0.1262], ["Cu", "2t", 0.5, 0.5, 0.3777], ["O", "1f", 0.5, 0.5, 0], ["O", "1h", 0.5, 0.5, 0.5], ["O", "2s", 0.5, 0, 0.1266], ["O", "2s", 0.5, 0, 0.3818], ["O", "2t", 0.5, 0.5, 0.2524]], "relaxed_in": "r²SCAN", "before_relaxation": {"source": "a calculated one from the Materials Project", "space_group": "Pmmm", "cell": {"a": 3.424, "b": 3.948, "c": 15.685}, "sites": [["Sr", "1a", 0, 0, 0], ["Sr", "2q", 0, 0, 0.2517], ["Ca", "1c", 0, 0, 0.5], ["Cu", "2t", 0.5, 0.5, 0.1255], ["Cu", "2t", 0.5, 0.5, 0.3772], ["O", "1f", 0.5, 0.5, 0], ["O", "1h", 0.5, 0.5, 0.5], ["O", "2s", 0.5, 0, 0.1258], ["O", "2s", 0.5, 0, 0.3822], ["O", "2t", 0.5, 0.5, 0.2517]]}}, "notes_on_the_results": {"notes": ["Through its 8 O, Sr1 shares faces with 2 Sr, edges with 4 Sr and 8 Cu, and corners with 8 Sr. Through its 8 O, Sr2 shares faces with 2 Sr, edges with 3 Sr, 1 Ca and 8 Cu, and corners with 6 Sr and 2 Ca. Through its 8 O, Ca shares faces with 2 Ca, edges with 2 Sr, 2 Ca and 8 Cu, and corners with 4 Sr and 4 Ca. Through its 4 O, Cu1 shares edges with 8 Sr, and corners with 4 Cu (Cu–O–Cu 180°). Through its 4 O, Cu2 shares edges with 4 Sr and 4 Ca, and corners with 4 Cu (Cu–O–Cu 176 to 180°).", "Whether the band gap is direct is left open, since the calculated cell, of 32 atoms, is nearly 8 copies of a smaller one, whose bands it folds together.", "Without a U, the gap in r²SCAN of a compound with moments on an open d shell can be several times too narrow."]}, "run_times": {"relaxation_and_ground_state": ["The learned potential PET-MAD, first guess at the structure, which DFT may not use (16 atoms): 12 s on 4 vCPUs (Intel Xeon).", "r²SCAN single point, 12 runs (16 atoms): from 15 s (140 k-points, light settings) to 1.7 min (140 k-points, spin-polarised, light settings) on 4 vCPUs (AMD EPYC), summing to 8.2 min.", "r²SCAN single point, 25 runs: from 16 s (32 atoms, 80 k-points, spin-polarised, light settings) to 30 s (32 atoms, 96 k-points, spin-polarised, light settings) on 16 vCPUs (AMD EPYC), summing to 8.5 min.", "r²SCAN relaxation, 5 runs (spin-polarised): from 17 s (16 atoms, 180 k-points, 4 steps) to 38 s (16 atoms, 180 k-points, 5 steps) on 16 vCPUs (AMD EPYC), summing to 2.1 min.", "r²SCAN single point, 4 runs (32 atoms, spin-polarised, light settings): from 85 s (96 k-points) to 2.5 min (80 k-points) on 16 vCPUs (AMD EPYC), summing to 8.0 min.", "r²SCAN single point with band energies, 6 runs (32 atoms, 96 k-points, spin-polarised): from 21 s (bands at 10 k-points) to 51 s (bands at 78 k-points) on 16 vCPUs (AMD EPYC), summing to 3.9 min.", "Together these used 6.5 vCPU-hours."]}}